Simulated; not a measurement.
{"formula": "CuCo2(PO4)2", "space_group": "P-1", "property": "magnetic ordering temperature, exchange couplings and magnons", "method": {"name": "r²SCAN+U (U = 2.3 eV on Co) fit to collinear orders' energies, with a classical Monte Carlo", "program": "The DFT code and UppASD 6.0.2", "known_error": "On oxides and fluorides with a U it was mostly too low, and came within a quarter of the measured ordering temperature for 7 of 9 in our first test but only 1 of 11 in a second, where it gave 0.1 to 2 times the measured one, and it was far too high for a ferromagnetic iodide."}, "notes": ["These values belong to the calculated collinear order, which may well not be the real one, and another order would have others.", "The couplings are from the energies of collinear orders, with the relaxed crystal held. 47 runs were made, in cells of up to 26 atoms. The k-meshes have 32 to 75 points.", "This fit gave KCuF₃ five times its measured temperature, so with spins on Cu its temperatures may be far too high.", "The model leaves out anisotropy, which can hold a collinear order against a small gain.", "The Curie–Weiss temperature is much rougher than an ordering temperature, and can have the wrong sign where couplings compete.", "A coupling's neighbours are the number of such pairs that an atom of its first site has, on average.", "With a U the couplings and magnons may still be too strong. Classical spins order too low, which can hide that in the temperature.", "The remaining notes are on the crystal's structure and ground state.", "r²SCAN+U can choose the wrong magnetic order, or give one to a crystal that really has none."], "caution": "Some of these results are doubtful; see the notes after them.", "values": {"neel_temperature_K": null, "mean_field_temperature_K": null, "curie_weiss_temperature_K": -29, "model_keeps_the_order": false, "magnon_bandwidth_meV": null, "mean_spins_with_what_they_induce_μB": {"Cu": 1.0, "Co": 3.0}, "chief_couplings": [{"pair": "Co–Co", "distance_Å": 3.08, "neighbours": 1, "spins": "opposed", "J_meV": 0.87}, {"pair": "Co–Co", "distance_Å": 4.23, "neighbours": 1, "spins": "opposed", "J_meV": -0.09}, {"pair": "Co–Co", "distance_Å": 4.58, "neighbours": 1, "spins": "parallel", "J_meV": -0.04}, {"pair": "Co–Co", "distance_Å": 4.58, "neighbours": 1, "spins": "opposed", "J_meV": 0.03}, {"pair": "Co–Co", "distance_Å": 4.82, "neighbours": 2, "spins": "parallel", "J_meV": -0.92}, {"pair": "Co–Co", "distance_Å": 5.0, "neighbours": 1, "spins": "opposed", "J_meV": -0.61}, {"pair": "Co–Co", "distance_Å": 5.24, "neighbours": 2, "spins": "parallel", "J_meV": -0.06}, {"pair": "Co–Co", "distance_Å": 5.42, "neighbours": 1, "spins": "parallel", "J_meV": -0.23}, {"pair": "Co–Co", "distance_Å": 5.67, "neighbours": 2, "spins": "parallel", "J_meV": -0.06}, {"pair": "Co–Co", "distance_Å": 6.48, "neighbours": 2, "spins": "opposed", "J_meV": -0.38}, {"pair": "Co–Co", "distance_Å": 6.68, "neighbours": 1, "spins": "parallel", "J_meV": -0.03}, {"pair": "Cu–Co", "distance_Å": 3.34, "neighbours": 2, "spins": "opposed", "J_meV": -1.13}, {"pair": "Cu–Co", "distance_Å": 3.62, "neighbours": 2, "spins": "opposed", "J_meV": -3.03}, {"pair": "Cu–Co", "distance_Å": 4.51, "neighbours": 2, "spins": "parallel", "J_meV": -0.04}, {"pair": "Cu–Co", "distance_Å": 5.3, "neighbours": 2, "spins": "parallel", "J_meV": -0.01}, {"pair": "Cu–Co", "distance_Å": 5.97, "neighbours": 2, "spins": "opposed", "J_meV": -3.22}, {"pair": "Cu–Co", "distance_Å": 6.48, "neighbours": 2, "spins": "parallel", "J_meV": -0.03}, {"pair": "Cu–Co", "distance_Å": 6.54, "neighbours": 2, "spins": "parallel", "J_meV": -0.01}, {"pair": "Cu–Cu", "distance_Å": 4.82, "neighbours": 2, "spins": "parallel", "J_meV": 0.67}, {"pair": "Cu–Cu", "distance_Å": 5.24, "neighbours": 2, "spins": "parallel", "J_meV": -0.23}, {"pair": "Cu–Cu", "distance_Å": 5.67, "neighbours": 2, "spins": "parallel", "J_meV": -0.02}]}, "structure": {"cell": {"a": 4.819, "b": 5.241, "c": 6.482, "alpha": 72.38, "beta": 86.6, "gamma": 68.45}, "sites": [["Cu", "1a", 0, 0, 0], ["Co", "2i", 0.289, 0.2486, 0.3171], ["P", "2i", 0.3608, 0.3522, 0.782], ["O", "2i", 0.1546, 0.6584, 0.6684], ["O", "2i", 0.2361, 0.2242, -0.0022], ["O", "2i", 0.3281, 0.6442, 0.1687], ["O", "2i", 0.3969, 0.1552, 0.638]], "relaxed_in": "r²SCAN+U (U = 2.3 eV on Co)", "starting_structure": "a calculated one from the Open Quantum Materials Database"}, "ground_state": {"method": "r²SCAN+U", "program": "dft", "energy_above_hull_meV_per_atom": 0, "magnetic_order": "antiferromagnetic", "kind_of_order_is_decided_in_this_method": false}, "notes_on_the_results": {"notes": ["They are fitted to E = −Σ J e·e over pairs of unit vectors, so a positive J favours parallel spins. There are 26 couplings, out to 7.0 Å, which take in those of longer bonds. Of the couplings, 5 are too small to tell from none, and taken as none. The fit has no separate term for 2 bonds within that reach. The fit misses the energies by 0.01 meV per spin, where those energies span 10 meV per spin.", "All of one atom's couplings add up to: Cu +15.4, Co +5.43 meV. In such a sum each counts as positive where it favours this order. In the model, parallel spins lie 10 meV per spin above this order, with the structure held.", "Cooled in UppASD, the model ends in a spiral or canted state, 0.35 meV per spin below this order. That gain is 7.4% of the cooled state's energy. In that state the Co–Co pairs at 3.08 Å that are opposed in this order have a mean cosine of +0.77, and the Cu–Co pairs at 3.34 Å that are opposed in this order have a mean cosine of −0.67.", "In a classical Monte Carlo (UppASD) the cooled state orders at 18 K, against 39 K in mean field. Since that state isn't the collinear order that was calculated, neither of its temperatures is given as a value.", "With the same couplings, quantum spins that all had one S would have mean-field and Curie–Weiss temperatures (S + 1)/S times as large as these classical ones. But the model's moments differ in size, and if the real spins do too, no such factor holds.", "The remaining notes are on the crystal's structure and ground state.", "The magnetic order is undecided, since the lowest states are too close to rank with confidence.", "The crystal has moments on Cu, which has no U, and in our tests on such compounds the gap in r²SCAN+U was typically a third of HSE06's."]}, "run_times": {"this_property": ["r²SCAN+U single point, 44 runs (26 atoms, spin-polarised): from 11 s to 29 s (both of those: 36 k-points) on 16 vCPUs (AMD EPYC), summing to 13 min.", "r²SCAN+U single point, 3 runs (13 atoms, 75 k-points, spin-polarised): 19 to 64 s each on 4 vCPUs, summing to 1.7 min.", "UppASD, classical Heisenberg Monte Carlo temperature scan with the model's ground state (6 spins and 64 couplings per cell, supercells of some thousands of spins): 39 s on 16 vCPUs (Intel Xeon).", "Together these used 3.8 vCPU-hours."]}}